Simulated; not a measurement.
{"fragment": "SiH3SiH2", "formula": "Si2H5", "covered_by": "Cl*, 7 in the cell, or 7.2 a nm²", "face": "CsCl-type RuSi(110)", "about": "Part of a network of reactions for the thermal atomic layer deposition of RuSi on itself. The slab was cut from the crystal at rev-vdW-DF2's lattice (a = 2.931 Å), and is 6.3 Å thick, with its lowest 50% of atoms held and Ru and Si outermost. In rev-vdW-DF2 it had the lowest surface energy of 8 endings of 5 low-index faces that aren't polar, each in its smallest cell, at chemical potentials midway between those of the film's equilibria with its two neighbouring solids. In rev-vdW-DF2's tests of this slab with Cl, CO and an adatom, a finer k-mesh than the energies' moved an energy of adsorption by up to 0.03 eV (1.5%), a wider cell (where the site was the same) by 0.02 eV (1.1%), and more held layers by 0.04 eV (2.2%), where the percentages are of those energies' mean size. The film is taken to be this form of the crystal, though it may grow in another, or be amorphous.", "method": "Plane-wave PAW DFT in our DFT code. rev-vdW-DF2 made the structures and vibrations, from starts that learned potentials proposed, and r²SCAN+rVV10, optB88-vdW and RPBE are single points on those structures. optB88-vdW is close kin to rev-vdW-DF2, so their agreement shows little. RPBE has no dispersion, so it binds large fragments too weakly, to the slab and to each other. A star marks what is adsorbed. Energies are electronic, with no zero-point energy unless they say so. PET-MAD ran with D3 dispersion. The slab is Ru32Si32, with its lowest 32 atoms held, in a cell of 0.97 nm² by 25 Å, with a dipole correction. Its k-mesh is 2×2 shifted for structures and 3×3 for energies, which are extrapolated from a Gaussian smearing of 0.2 eV. Each energy had a search for lower electronic states. rev-vdW-DF2's also tested for a magnet, and the other methods have spin only where it found one. In a bond or a structure the slab's atoms are marked (s) and the layer's (l), and z is from the slab's highest atom under the layer alone. Atoms count as bonded within 1.22 times the sum of their covalent radii plus 0.1 Å, and hollows of different stacking aren't told apart. Wavenumbers are with the slab held still, so by the reduced mass the stretch of a bond to one of its atoms is too low, by up to about half where that atom is much the lighter. The layer is held still too, so the stretch of a heavy atom's bond to one of its light atoms can be several times too low. The layer's copies are spectators, and whatever the equation names is added to them. Every structure has that same count, which stay whole on the slab but are arranged anew, and its energy is taken against the layer alone, as its own search arranged it, which needn't be the lowest way. What is added can squeeze the spectators into the rest of a small cell, which can cost more than on a wide face at this coverage. Only a metal atom that is added, bare or in a complex, may bond to spectators, and not if one of its ligands is their like. Any other bond to one counts as another species, and so as another step. Whether such a layer would form, or last at a process's temperature, isn't tested here.", "the_layer_alone_in_rev-vdW-DF2": {"copies_by_their_bonds": {"Cl to 1 Ru and 1 Si": 4, "Cl to 1 Ru": 1, "Cl to 2 Ru and 1 Si": 1, "Cl to 1 Si": 1}}, "known_errors": ["Against 9 binding energies of H, O and small molecules on Ru, Rh and Ir, derived from measurements, the mean absolute error was 0.33 eV (29% of the mean size) in rev-vdW-DF2, 0.49 (43%) in r²SCAN+rVV10, 0.33 (29%) in optB88-vdW and 0.29 (25%) in RPBE. In rev-vdW-DF2, all of them were too strong. RPBE's error is mostly that of NH₃ and two alkanes, which it binds too weakly or not at all. In rev-vdW-DF2, 7 differences between them of over 0.2 eV (0.61 on average) were 25% off, and 100% had the right sign. So rev-vdW-DF2 missed our pass mark (0.2 eV and 25%, with differences under 50% off and 85% right in sign). Trends between faces are barely tested. No measured case had a halogen, a precursor or a large ligand, or was on Mo or a compound.", "That check is of clean faces. Among spectators only two values were checked, water's binding among O on Ru and CO's barrier to burning among O on Rh (with 0.44 of a layer, against the measured 0.5), and the mean absolute error was 0.18 eV (20% of the mean size) in rev-vdW-DF2, 0.33 (37%) in r²SCAN+rVV10, 0.18 (21%) in optB88-vdW and 0.27 (30%) in RPBE. These are too few for a pass.", "A lower arrangement may exist. A fragment that is no step's reactant has seldom had such a start.", "Of 161 random states and tops on covered faces, a search twice as long from another seed found one lower by over 0.1 eV for 29 (18%), by 1.12 eV at most, and only a higher one for 25. It found one for 1 of the 2 that had none.", "In 14 random cases with no spin in the narrower cells, VASP's r²SCAN+rVV10 gave the saddles' heights over their two ends within 0.008 eV of this program's on average (1.0% of their mean size), and 0.04 eV at worst."], "search": "The learned potential PET-MAD relaxed 128 starts, and then 64 changes to the lowest. One more had DFT's state on the clean face, held while the spectators settled. Some were set aside, as a spectator rose out of contact with the slab (26 starts); it bonded to a spectator (25 starts); it broke up (14 starts). Another learned potential relaxed the lowest again. DFT relaxed 6 of the proposed structures.", "reaction": "2 SiH4(g) → SiH3SiH2* + 1.5 H2(g)", "its_energy_eV": {"clean": {"rev-vdW-DF2": -2.38, "r²SCAN+rVV10": -2.55, "optB88-vdW": -2.12, "RPBE": -1.42}}, "in_rev-vdW-DF2": {"bonded": "Si to 2 Ru and 1 Si (×2); H to 1 Ru", "bonded_on_the_clean_face": "Si to 2 Ru and 2 Si; Si to 2 Ru; H to 1 Ru", "bonds_to_the_slab_Å": {"Si1–Ru(s)": [2.42, 2.5], "Si1–Si(s)": [2.62], "Si4–Ru(s)": [2.41, 2.66], "Si4–Si(s)": [2.85], "H7–Ru(s)": [1.73]}, "own_bonds_Å": {"Si1–H2": 1.5, "Si1–H3": 1.5, "Si1–Si4": 2.81, "Si4–H5": 1.49, "Si4–H6": 1.5, "Si4–H7": 1.65}, "bader_charge_e": 0.68, "bader_charges_e": {"Si1": 1.61, "H2": -0.61, "H3": -0.59, "Si4": 1.94, "H5": -0.61, "H6": -0.6, "H7": -0.46}, "work_function_eV": {"the_layer_alone": 5.92, "with_it": 5.71}, "wavenumbers_cm-1": "146 173 193 234 301 306 392 484 518 547 632 656 676 919 939 1384 1550 2106 2121 2124 2179", "to_the_nearest_spectators_Å": ["H7–Cl(l) 2.53", "H5–Cl(l) 2.81", "Si1–Cl(l) 3.09"], "structure_Å": "Si1 0.00 0.00 1.36; H2 -1.20 0.70 1.91; H3 0.85 -0.36 2.54; Si4 -0.77 -2.70 1.48; H5 0.22 -3.54 2.20; H6 -1.64 -2.04 2.51; H7 -1.83 -3.89 1.08; Si(s) -1.13 1.12 -0.72; Ru(s) 1.30 1.04 -0.50; Ru(s) -0.19 -1.50 -0.53; Si(s) 0.67 -3.81 -0.71; Ru(s) -1.93 -3.79 -0.64; Cl(l) -2.25 -6.32 1.65; Cl(l) 1.08 -6.18 1.79; Cl(l) 3.03 0.61 1.36"}, "doubts": ["Some of these results are doubtful; see the notes after them."], "notes_on_the_results": {"doubts": ["SiH3SiH2*, with the layer, moves an atom of the slab by about 0.85 Å, so it doesn't simply lie on the face as that was cut.", "SiH3SiH2* on the clean face is 0.63 eV higher in rev-vdW-DF2 in the lowest pose found with no bond past the usual limit.", "In rev-vdW-DF2 1 of 6 starts of SiH3SiH2* on the clean face didn't stay as they were. The lowest of those became SiH2SiH2* + H*, 0.37 eV above the given state, which may be short-lived."]}, "run_times": ["a search for a fragment's layers with the learned potential PET-MAD (80 atoms): 1,948 s on 16 vCPUs (AMD EPYC).", "anneals by molecular dynamics, and relaxations with a learned potential, and not DFT (71 atoms): 162 s on one shared H100.", "relaxations with a learned potential, and not DFT, 2 runs (71 to 78 atoms): 1 to 2 s each on one shared H100.", "rev-vdW-DF2 relaxation of a slab in our DFT code, 11 runs (71 to 78 atoms): 51 to 408 s each on 16 vCPUs (AMD EPYC, Intel Xeon).", "rev-vdW-DF2 single point on a slab in our DFT code, with a search for lower electronic states, 4 runs (71 to 78 atoms): 20 to 415 s each on 16 vCPUs (AMD EPYC, Intel Xeon).", "a search for a fragment's poses with the learned potential PET-MAD (71 atoms): 102 s on 16 vCPUs (AMD EPYC).", "a search for a fragment's poses among spectators with the learned potential PET-MAD (78 atoms): 670 s on 16 vCPUs (Intel Xeon).", "a search for spectators' places around a held fragment with the learned potential PET-MAD (78 atoms): 131 s on 16 vCPUs (Intel Xeon).", "r²SCAN+rVV10 single point on a slab in our DFT code, with a search for lower electronic states, 2 runs (71 to 78 atoms): 83 to 208 s each on 16 vCPUs (AMD EPYC, Intel Xeon).", "optB88-vdW single point on a slab in our DFT code, with a search for lower electronic states, 2 runs (71 to 78 atoms): 33 to 76 s each on 16 vCPUs (AMD EPYC, Intel Xeon).", "RPBE single point on a slab in our DFT code, with a search for lower electronic states, 2 runs (71 to 78 atoms): 23 to 35 s each on 16 vCPUs (AMD EPYC).", "rev-vdW-DF2 force constants of an adsorbate by finite differences in our DFT code, 2 runs (78 atoms): 145 to 209 s each on 16 vCPUs (AMD EPYC)."]}